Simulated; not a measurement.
{"formula": "Zn2NBr", "space_group": "Pna2_1", "property": "infrared spectrum", "method": {"name": "r²SCAN, from the harmonic vibrations at Γ and the Born charges", "program": "dft", "known_error": "In our tests of r²SCAN on 200 measured infrared and Raman lines of 41 crystals, half of the frequencies were within 1.6% and nine in ten within 7%, soft ones worst, but no intensity was compared with a measurement."}, "notes": ["By symmetry, the optical modes are 12A2, seen in Raman spectra alone; and 11A1 + 11B1 + 11B2, seen in both Raman and infrared spectra.", "Only a few kinds of bond are examined in naming a mode's motion, so it may also stretch others.", "The lines are at their harmonic, transverse frequencies. Stability away from Γ wasn't calculated. Intensities are areas, averaged over directions and for a mole of the formula as it's written. A relative one has the largest as 100, and is null where symmetry forbids the line. Brackets give the direction of the field that is absorbed. Only the main shares of the kinetic energy are given.", "The remaining notes are on the crystal's structure and ground state.", "The gap in r²SCAN is typically 20 to 30% too narrow, by our tests."], "caution": "Some of these results are doubtful; see the notes after them.", "structure": {"cell": {"a": 6.207, "b": 7.639, "c": 6.087}, "sites": [["Zn", "4a", 0.0076, 0.0118, 0], ["Zn", "4a", 0.1252, 0.6789, 0.2236], ["N", "4a", 0.0726, 0.1275, 0.7384], ["Br", "4a", 0.0845, 0.6156, 0.7423]], "relaxed_in": "r²SCAN", "starting_structure": "a calculated one from the Materials Project"}, "values": {"infrared_active_lines": 33, "strongest_line_cm-1": 719, "its_intensity_km_per_mol": 382, "total_intensity_km_per_mol": 1435, "highest_polar_longitudinal_frequency_cm-1": 756, "lines": [{"frequency_cm-1": 12, "symmetry": "A2", "relative_intensity": null, "raman_active": true, "kinetic_energy": "Zn 96%"}, {"frequency_cm-1": 14, "symmetry": "A1 (∥ c)", "relative_intensity": 0, "raman_active": true, "kinetic_energy": "Zn 99%"}, {"frequency_cm-1": 34, "symmetry": "A2", "relative_intensity": null, "raman_active": true, "kinetic_energy": "Br 51%, Zn 49%"}, {"frequency_cm-1": 46, "symmetry": "A1 (∥ c)", "relative_intensity": 23, "raman_active": true, "kinetic_energy": "Br 59%, Zn 41%"}, {"frequency_cm-1": 55, "symmetry": "A2", "relative_intensity": null, "raman_active": true, "kinetic_energy": "Zn 56%, Br 44%"}, {"frequency_cm-1": 58, "symmetry": "B1 (∥ a)", "relative_intensity": 0, "raman_active": true, "kinetic_energy": "Zn 83%, Br 15%"}, {"frequency_cm-1": 68, "symmetry": "A1 (∥ c)", "relative_intensity": 0, "raman_active": true, "kinetic_energy": "Br 90%"}, {"frequency_cm-1": 74, "symmetry": "B2 (∥ b)", "relative_intensity": 0, "raman_active": true, "kinetic_energy": "Zn 87%"}, {"frequency_cm-1": 76, "symmetry": "B1 (∥ a)", "relative_intensity": 0, "raman_active": true, "kinetic_energy": "Zn 90%"}, {"frequency_cm-1": 84, "symmetry": "A2", "relative_intensity": null, "raman_active": true, "kinetic_energy": "Br 95%"}, {"frequency_cm-1": 87, "symmetry": "B1 (∥ a)", "relative_intensity": 12, "raman_active": true, "kinetic_energy": "Br 64%, Zn 35%"}, {"frequency_cm-1": 91, "symmetry": "B2 (∥ b)", "relative_intensity": 0, "raman_active": true, "kinetic_energy": "Zn 91%"}, {"frequency_cm-1": 94, "symmetry": "B2 (∥ b)", "relative_intensity": 13, "raman_active": true, "kinetic_energy": "Br 68%, Zn 32%"}, {"frequency_cm-1": 96, "symmetry": "A1 (∥ c)", "relative_intensity": 0, "raman_active": true, "kinetic_energy": "Zn 56%, Br 42%"}, {"frequency_cm-1": 105, "symmetry": "B1 (∥ a)", "relative_intensity": 2, "raman_active": true, "kinetic_energy": "Br 73%, Zn 27%"}, {"frequency_cm-1": 110, "symmetry": "B2 (∥ b)", "relative_intensity": 5, "raman_active": true, "kinetic_energy": "Br 84%, Zn 16%"}, {"frequency_cm-1": 110, "symmetry": "A2", "relative_intensity": null, "raman_active": true, "kinetic_energy": "Br 64%, Zn 35%"}, {"frequency_cm-1": 112, "symmetry": "A1 (∥ c)", "relative_intensity": 0, "raman_active": true, "kinetic_energy": "Zn 98%"}, {"frequency_cm-1": 112, "symmetry": "B1 (∥ a)", "relative_intensity": 0, "raman_active": true, "kinetic_energy": "Br 85%"}, {"frequency_cm-1": 118, "symmetry": "B2 (∥ b)", "relative_intensity": 2, "raman_active": true, "kinetic_energy": "Br 82%, Zn 18%"}, {"frequency_cm-1": 128, "symmetry": "A1 (∥ c)", "relative_intensity": 0, "raman_active": true, "kinetic_energy": "Br 60%, Zn 37%"}, {"frequency_cm-1": 130, "symmetry": "A2", "relative_intensity": null, "raman_active": true, "kinetic_energy": "Zn 64%, Br 36%"}, {"frequency_cm-1": 137, "symmetry": "A2", "relative_intensity": null, "raman_active": true, "kinetic_energy": "Zn 91%"}, {"frequency_cm-1": 142, "symmetry": "B2 (∥ b)", "relative_intensity": 4, "raman_active": true, "kinetic_energy": "Zn 95%"}, {"frequency_cm-1": 148, "symmetry": "A1 (∥ c)", "relative_intensity": 0, "raman_active": true, "kinetic_energy": "Zn 84%"}, {"frequency_cm-1": 151, "symmetry": "A2", "relative_intensity": null, "raman_active": true, "kinetic_energy": "Zn 83%, N 17%"}, {"frequency_cm-1": 151, "symmetry": "B1 (∥ a)", "relative_intensity": 0, "raman_active": true, "kinetic_energy": "Zn 85%"}, {"frequency_cm-1": 181, "symmetry": "B2 (∥ b)", "relative_intensity": 2, "raman_active": true, "kinetic_energy": "Zn 85%"}, {"frequency_cm-1": 182, "symmetry": "A1 (∥ c)", "relative_intensity": 4, "raman_active": true, "kinetic_energy": "Zn 84%"}, {"frequency_cm-1": 184, "symmetry": "B1 (∥ a)", "relative_intensity": 2, "raman_active": true, "kinetic_energy": "Zn 90%"}, {"frequency_cm-1": 257, "symmetry": "A2", "relative_intensity": null, "raman_active": true, "kinetic_energy": "Zn 90%"}, {"frequency_cm-1": 275, "symmetry": "B1 (∥ a)", "relative_intensity": 2, "raman_active": true, "kinetic_energy": "Zn 83%, N 17%"}, {"frequency_cm-1": 352, "symmetry": "B2 (∥ b)", "relative_intensity": 2, "raman_active": true, "kinetic_energy": "Zn 98%"}, {"frequency_cm-1": 572, "symmetry": "A2", "relative_intensity": null, "raman_active": true, "kinetic_energy": "N 92%", "motion": "stretches Zn–N"}, {"frequency_cm-1": 573, "symmetry": "A1 (∥ c)", "relative_intensity": 0, "raman_active": true, "kinetic_energy": "N 99%", "motion": "stretches Zn–N"}, {"frequency_cm-1": 595, "symmetry": "B2 (∥ b)", "relative_intensity": 66, "raman_active": true, "kinetic_energy": "N 92%", "motion": "stretches Zn–N"}, {"frequency_cm-1": 632, "symmetry": "B2 (∥ b)", "relative_intensity": 0, "raman_active": true, "kinetic_energy": "N 100%", "motion": "stretches Zn–N"}, {"frequency_cm-1": 632, "symmetry": "A1 (∥ c)", "relative_intensity": 0, "raman_active": true, "kinetic_energy": "N 84%, Zn 16%", "motion": "stretches Zn–N"}, {"frequency_cm-1": 637, "symmetry": "B1 (∥ a)", "relative_intensity": 3, "raman_active": true, "kinetic_energy": "N 91%", "motion": "stretches Zn–N"}, {"frequency_cm-1": 642, "symmetry": "A2", "relative_intensity": null, "raman_active": true, "kinetic_energy": "N 95%", "motion": "stretches Zn–N"}, {"frequency_cm-1": 648, "symmetry": "B1 (∥ a)", "relative_intensity": 26, "raman_active": true, "kinetic_energy": "N 92%", "motion": "stretches Zn–N"}, {"frequency_cm-1": 666, "symmetry": "B1 (∥ a)", "relative_intensity": 73, "raman_active": true, "kinetic_energy": "N 82%, Zn 17%", "motion": "stretches Zn–N"}, {"frequency_cm-1": 685, "symmetry": "B2 (∥ b)", "relative_intensity": 29, "raman_active": true, "kinetic_energy": "N 87%", "motion": "stretches Zn–N"}, {"frequency_cm-1": 709, "symmetry": "A2", "relative_intensity": null, "raman_active": true, "kinetic_energy": "N 80%, Zn 20%", "motion": "stretches Zn–N"}, {"frequency_cm-1": 719, "symmetry": "A1 (∥ c)", "relative_intensity": 100, "raman_active": true, "kinetic_energy": "N 81%, Zn 19%", "motion": "stretches Zn–N"}]}, "ground_state": {"method": "r²SCAN", "program": "dft", "energy_above_hull_meV_per_atom": 0, "magnetic_order": "none"}, "notes_on_the_results": {"notes": ["The Born charges, as means over directions and each element's atoms, are 1.91 for Zn, −2.18 for N and −1.63 for Br. A line's dipole needn't follow from the mean Born charges, since their principal values run from 1.17 to 2.29 for Zn.", "The lowest vibration at Γ, at 12 cm⁻¹, is too near zero to tell whether the crystal would distort."]}, "run_times": {"this_property": ["r²SCAN DFPT Γ-point phonons, permittivity and Born charges with their ground state (16 atoms, 54 k-points, further k-points of its own for the field's response): 52 s on 16 vCPUs (AMD EPYC).", "r²SCAN DFPT Γ-point phonons with their ground state (16 atoms, 200 k-points): 1.7 min on 16 vCPUs (AMD EPYC).", "Together these used 41 vCPU-minutes."]}}